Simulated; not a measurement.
{"formula": "BaMg2Ag2Sn2", "space_group": "R-3m", "property": "optical response and colour of a metal", "method": {"name": "r²SCAN", "program": "dft", "known_error": "In our tests on 21 metals, its reflectance near 633 nm missed the measured one by 4 percentage points in the median, but by 19 to 28 in copper, TiN and AuAl₂, and in an earlier test by 38 in VN."}, "notes": ["The spectrum is that of independent particles, without local fields or spin–orbit coupling. The free electrons' damping isn't calculated, but taken as 0.1 eV. The transitions between bands are smeared by 0.1 eV, and their lifetimes, which would smooth peaks and dips, are left out.", "A reflectance is a flat surface's at normal incidence, and the colour is that of its mirror reflection in daylight. They and ε are means over polarisations. The film is free-standing and has that mean ε, and the sunlight is AM1.5G. The sphere is far smaller than the wavelength, and a value for a range is a mean over photon energy.", "r²SCAN puts the filled d bands of Ag too high, so any transitions from them begin too low, in a true metal by some tenths of an eV.", "The lowest plasmon is taken as the first energy at which ε₁ rises through zero with an ε₂ under 2, or under 5 if that zero is sharp. The strongest peak of energy loss can lie far higher. Over 8 eV ε₁ often grazes zero, so the plasmon can be many eV wide, and another zero could have counted. Its energy hasn't been tested against measurement."], "structure": {"cell": {"a": 4.763, "c": 27.436}, "sites": [["Ba", "3a", 0, 0, 0], ["Mg", "6c", 0, 0, 0.1383], ["Ag", "6c", 0, 0, 0.4419], ["Sn", "6c", 0, 0, 0.2484]], "relaxed_in": "r²SCAN", "starting_structure": "a calculated one from the Alexandria database"}, "values": {"unscreened_plasma_energy_of_free_electrons_eV": 3.55, "least_unscreened_plasma_energy_over_polarisations_eV": 2.71, "polarisation_of_plasmon_and_onset": "across c", "lowest_plasmon_eV": 10.83, "interband_onset_eV": null, "reflectance_percent": {"450 nm": 51, "550 nm": 47, "633 nm": 45, "650 nm": 45}, "permittivity_at_633_nm": {"ε1": 9.3, "ε2": 16}, "interband_ε2": {"0.5 eV": 4.7, "0.75 eV": 5.8, "1 eV": 8.8, "1.25 eV": 12, "1.5 eV": 16, "2 eV": 16, "3 eV": 18, "5 eV": 3.8}, "colour_CIELAB": {"L*": 74, "a*": -1, "b*": -4, "C*": 4}, "sunlight_absorbed_by_an_opaque_piece_percent": 53, "daylight_through_a_10_nm_film_percent": 24, "width_of_hyperbolic_range_eV": 0.0, "absorption_of_a_small_sphere_in_water_um2_per_um3": {"400 to 700 nm": 11, "700 to 1350 nm": 5.1}, "mean_interband_ε2_from_800_to_2500_nm": 9.2}, "ground_state": {"method": "r²SCAN", "program": "dft", "energy_above_hull_meV_per_atom": 11, "magnetic_order": "none"}, "notes_on_the_results": {"notes": ["The free electrons' plasma energy is 3.55 eV (3.9 across c and 2.7 along c). The plasmon is given for light polarised across c, where the crystal conducts best. That polarisation's ε₁ first rises through zero at 0.86 eV, but with an ε₂ of 12 that is too damped to count as a plasmon. The lowest zero that is sharp, or has little loss, is the plasmon at 10.83 eV.", "Up to 8 eV, the mean ε₂ of the transitions between bands has a local peak of 20 at 2.5 eV. For light polarised across c, the ε₂ of the transitions between bands is already over 1 at 0.3 eV, the lowest energy that is looked at, so no onset is given. A clear window, in which it stays under 1 just above the plasmon, is looked for only where the plasmon lies under 5 eV.", "At 633 nm, depending on the polarisation, it reflects 46% across c and 41% along c, a contrast of 5 points.", "Between 0.5 and 5 eV, a small sphere of it in water absorbs with its most prominent peak at 0.76 eV, where its cross-section for each volume is 5.9 μm² per μm³ and ε is −4.7 + 11i for the polarisation that absorbs most. By 5 eV that cross-section has risen further, to 111. The sphere's plasmon needs ε₁ near −3.5 and a small ε₂.", "From 2.70 eV to 3.78 eV, ε₁ is negative for one polarisation and positive for another, and that is the widest of several such stretches. But to count as hyperbolic it has to be larger in size than ε₂ in both, and no such range is 0.05 eV wide. Within that stretch it comes nearest at 3.28 eV, where ε is −7.2 + 14i across c and 8.3 + 16i along c."]}, "run_times": {"this_property": ["r²SCAN single point with independent-particle optics (7 atoms, 392 k-points, 104 bands, k·p interpolation between the k-points): 62 s on 4 vCPUs (AMD EPYC)."]}}